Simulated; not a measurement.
{"formula": "KCr3O8", "space_group": "C2/m", "property": "phonon spectrum", "method": {"name": "harmonic phonons by finite displacements in r²SCAN+U", "program": "Our DFT code for the forces and phonopy 4.13 for the interpolation, with our own scripts for the force constants and sums", "known_error": "In our tests of r²SCAN, 11 of 136 crystals with a measured structure had an imaginary mode, and in 7 crystals whose lowest mode was at 20i to 73i cm⁻¹, VASP's lay within 9 cm⁻¹ of it."}, "notes": ["The force constants are from frozen waves at 12 distinct wavevectors, on a superlattice that is at least 10 Å across.", "Its magnetic state has less symmetry than its space group, as has any distortion that comes with it, which can split modes, and where it makes two kinds of one named point, the softer is listed.", "The LO–TO splitting is from Born charges and ε∞ found by perturbation theory in our DFT code with PBEsol+U, on the crystal as relaxed in PBEsol+U, with a U of 2.8 eV on Cr, so the longitudinal modes and the highest frequency are less sure than the rest.", "The optical frequencies at Γ are without the shift of the longitudinal modes.", "The zone's boundary is listed only where a wave doubles the cell.", "The dispersion's lines are in the reciprocal axes of the conventional cell, and run from Γ up to the wave that doubles the primitive cell. A point with * is interpolated, which is least sure for the lowest branches, and can make a real mode imaginary. At ζ = 0 the longitudinal modes have their shift for that direction. The moments make some equivalent directions unlike. Each line is only one of those, and its indices don't say which.", "A negative frequency is an imaginary one.", "Wavevectors q are in the reciprocal axes of the conventional cell.", "The remaining notes are on the crystal's structure and ground state.", "In our tests on oxides, the gap in r²SCAN with a U missed measured ones by 0.5 eV on average, and was about as often too wide as too narrow.", "r²SCAN+U can choose the wrong magnetic order, or give one to a crystal that really has none."], "caution": "Some of these results are doubtful; see the notes after them.", "values": {"has_imaginary_modes": null, "highest_frequency_cm-1": 1039, "optical_frequencies_at_gamma_cm-1": [74, 84, 93, 120, 138, 141, 158, 159, 176, 219, 225, 283, 283, 294, 353, 377, 378, 388, 396, 402, 413, 436, 455, 461, 482, 825, 846, 846, 876, 922, 944, 987, 1034], "highest_longitudinal_frequency_at_gamma_cm-1": 1036, "frequencies_at_zone_boundary_cm-1": {"q = (1, 0, 1/2)": [-12, 68, 87, 90, 93, 121, 135, 146, 156, 164, 186, 206, 210, 250, 256, 264, 310, 326, 345, 355, 378, 385, 410, 434, 439, 459, 477, 482, 833, 859, 873, 905, 924, 978, 996, 1022], "q = (0, 0, 1/2)": [32, 43, 45, 60, 67, 105, 115, 144, 150, 158, 165, 175, 212, 229, 280, 284, 294, 355, 377, 384, 389, 395, 402, 417, 435, 455, 461, 489, 825, 846, 847, 876, 937, 944, 1036, 1038], "q = (1/2, 1/2, 0)": [39, 71, 87, 97, 99, 122, 126, 150, 167, 190, 197, 212, 221, 245, 254, 270, 295, 326, 328, 368, 369, 397, 398, 444, 449, 458, 470, 472, 839, 856, 861, 916, 926, 989, 1000, 1007], "q = (1, 0, 0)": [51, 71, 77, 91, 94, 102, 117, 155, 160, 169, 184, 209, 212, 249, 257, 267, 312, 323, 345, 358, 375, 385, 413, 428, 436, 460, 479, 480, 833, 859, 876, 905, 920, 982, 1007, 1011], "q = (1/2, 1/2, 1/2)": [55, 70, 89, 91, 105, 133, 136, 137, 164, 182, 189, 218, 220, 248, 256, 270, 296, 325, 329, 369, 372, 394, 400, 436, 450, 461, 467, 472, 839, 859, 861, 918, 919, 983, 1006, 1009]}, "dispersion_cm-1": {"(ζ, 0, 0)": {"ζ = 0": [0, 0, 0, 81, 84, 93, 120, 138, 143, 157, 159, 177, 219, 225, 283, 294, 300, 355, 378, 379, 388, 396, 402, 423, 436, 455, 461, 490, 825, 846, 876, 890, 944, 964, 998, 1034], "ζ = 1/2": [38, 52, 69, 83, 88, 94, 124, 151, 153, 160, 164, 198, 209, 239, 242, 300, 319, 330, 361, 370, 386, 394, 396, 426, 436, 458, 476, 485, 829, 853, 875, 899, 930, 976, 1003, 1024], "ζ = 1": [51, 71, 77, 91, 94, 102, 117, 155, 160, 169, 184, 209, 212, 249, 257, 267, 312, 323, 345, 358, 375, 385, 413, 428, 436, 460, 479, 480, 833, 859, 876, 905, 920, 982, 1007, 1011]}, "(0, ζ, 0)": {"ζ = 0": [0, 0, 0, 74, 90, 93, 120, 138, 141, 158, 159, 176, 219, 226, 283, 283, 325, 353, 377, 378, 392, 396, 402, 413, 436, 461, 471, 482, 846, 846, 876, 922, 944, 949, 987, 1034], "ζ = 1/2": [35, 77, 88, 95, 104, 128, 142, 144, 157, 175, 193, 213, 224, 238, 256, 282, 302, 326, 334, 362, 375, 391, 405, 422, 458, 462, 465, 477, 841, 855, 865, 918, 926, 986, 997, 1011], "ζ = 1": [51, 71, 77, 91, 94, 102, 117, 155, 160, 169, 184, 209, 212, 249, 257, 267, 312, 323, 345, 358, 375, 385, 413, 428, 436, 460, 479, 480, 833, 859, 876, 905, 920, 982, 1007, 1011]}, "(0, 0, ζ)": {"ζ = 0": [0, 0, 0, 75, 84, 93, 120, 138, 151, 158, 159, 186, 219, 225, 283, 284, 294, 353, 378, 380, 388, 396, 402, 417, 436, 455, 461, 488, 825, 846, 846, 876, 936, 944, 1034, 1034], "ζ = 1/4*": [22, 27, 41, 63, 71, 104, 118, 140, 150, 158, 162, 181, 215, 228, 281, 284, 294, 354, 378, 382, 389, 396, 402, 417, 436, 455, 461, 489, 825, 846, 847, 876, 937, 944, 1035, 1036], "ζ = 1/2": [32, 43, 45, 60, 67, 105, 115, 144, 150, 158, 165, 175, 212, 229, 280, 284, 294, 355, 377, 384, 389, 395, 402, 417, 435, 455, 461, 489, 825, 846, 847, 876, 937, 944, 1036, 1038]}}, "density_of_states": {"bin_width_cm-1": 100, "percent_of_modes": [12, 19, 13, 17, 16, 0, 0, 0, 9, 9, 5], "percent_imaginary": "<0.1"}, "mean_frequency_cm-1": null, "zero_point_energy_meV_per_atom": null, "vibrational_entropy_J_per_K_mol_atoms": null, "isochoric_heat_capacity_J_per_K_mol_atoms": null}, "structure": {"cell": {"a": 8.557, "b": 5.449, "c": 7.655, "beta": 95.12}, "sites": [["K", "2a", 0, 0, 0], ["Cr", "2c", 0, 0, 0.5], ["Cr", "4i", 0.374, 0, 0.7043], ["O", "4i", 0.2258, 0, 0.5537], ["O", "4i", 0.3167, 0, 0.897], ["O", "8j", 0.0179, 0.2489, 0.3183]], "relaxed_in": "r²SCAN+U (U = 1 eV on Cr)", "starting_structure": "a measured one from the Crystallography Open Database"}, "ground_state": {"method": "r²SCAN+U", "program": "our DFT code", "energy_above_hull_meV_per_atom": 0, "magnetic_order": "antiferromagnetic"}, "notes_on_the_results": {"notes": ["It isn't settled whether any mode is imaginary. The lowest calculated mode is 12i cm⁻¹ at q = (1, 0, 1/2). That mode's stiffness is within the calculation's noise of zero. It has 51% of its kinetic energy on O and 43% on K. K moves furthest.", "The sums over the modes don't count as values, since they need every mode to be real, which is in doubt. With every imaginary mode taken as a real one of the same size, the sums over the zone give a mean frequency of 407 cm⁻¹, a zero-point energy of 75.7 meV per atom, and at 298 K an entropy of 20.6 and a heat capacity of 18.0 J/(K·mol of atoms). The lowest gap in the spectrum runs from 497 to 825 cm⁻¹.", "The forces are those of its calculated antiferromagnetic order at 0 K."]}, "run_times": {"this_property": ["Our DFT code, r²SCAN+U single point, 251 runs (spin-polarised): from 12 s (24 atoms, 64 k-points) to 6.4 min (96 atoms, 16 k-points) on 16 vCPUs, summing to 6.5 h.", "Our DFT code, PBEsol+U single point, 2 runs (24 atoms, spin-polarised): 8 s (32 k-points) and 18 s (112 k-points) on 16 vCPUs (AMD EPYC).", "Our DFT code, PBEsol+U relaxation (24 atoms, 32 k-points, spin-polarised, 6 steps): 15 s on 16 vCPUs (AMD EPYC).", "Our DFT code, PBEsol+U single point with band energies, 4 runs (24 atoms, 112 k-points, spin-polarised): from 21 s (bands at 15 k-points) to 33 s (bands at 113 k-points) on 16 vCPUs (AMD EPYC), summing to 1.7 min.", "Our DFT code, PBEsol+U DFPT permittivity and Born charges with their ground state (24 atoms, 48 k-points, further k-points of its own for the field's response, spin-polarised): 82 s on 16 vCPUs (AMD EPYC).", "phonopy, phonon spectrum and thermal properties from given force constants (12 atoms): 16 s on 4 vCPUs (Intel Xeon).", "phonopy, phonon density of states from given force constants (12 atoms): 6 s on 4 vCPUs (Intel Xeon).", "phonopy, phonon dispersion from given force constants (12 atoms): 2 s on 4 vCPUs (Intel Xeon).", "Together these used 105 vCPU-hours."]}}